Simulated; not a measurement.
{"formula": "LaTaO4", "space_group": "P2_1/c", "property": "point defect", "of": {"defect": "La on Ta's site"}, "method": {"name": "HSE06 supercell at one k-point, with the atoms held where r²SCAN left them after a search in PBEsol, and corrected for its size", "program": "VASP 6.6.1, with our DFT code for the band gap and the permittivities, and pydefect 0.10.1 for the correction", "known_error": "This sort of defect wasn't checked systematically, but donors' levels deeper than 0.1 eV were 0.3 eV from measured ones on average, and anion vacancies' 0.5 eV; it binds localised holes less deeply than our study in r²SCAN, by up to 2 eV in the widest gaps."}, "notes": ["Charges from +4 to −2 were calculated, in a supercell of 48 atoms whose images lie 9.5 Å apart. There, at one mean-value k-point, away from Γ, VASP relaxed 27 defect structures with PBEsol, and then, with r²SCAN, the best at each charge that the defect held. A relaxation stops, often at its first step in the second functional, once it is predicted to gain under 4 meV more in the first or 8 meV in the second, and that gain is counted. One that runs out of steps may have up to 50 meV left. The size correction (after Kumagai and Oba) uses a static permittivity of 28 to 120 by axis.", "This La has no valence electron left to give once the defect's charge is −2, so at 0 the further holes are on the host's atoms. Only the nearest neighbours are listed, so longer bonds may be left out.", "In such a compound of Ta, HSE06's gap may be too wide as well as too narrow, and the levels' depths err with it.", "The remaining notes are on the crystal's structure and ground state.", "In a wide-gap oxide of Ti, V, Nb, Ta, Mo or W, the gap in r²SCAN is typically 0 to 15% below the measured edge of absorption, by our tests."], "caution": "Some of these results are doubtful; see the notes after them.", "values": {"host_band_gap_eV": 5.03, "stable_charges": [0, -2], "further_charges_may_be_stable": true, "transition_levels": [{"charges": "0/-2", "above_valence_band_eV": 1.46, "below_conduction_band_eV": 3.57}]}, "structure": {"cell": {"a": 7.67, "b": 5.576, "c": 7.822, "beta": 101.4}, "sites": [["La", "4e", 0.1552, 0.2275, 0.4027], ["Ta", "4e", 0.3329, 0.7344, 0.197], ["O", "4e", 0.1183, 0.5171, 0.1686], ["O", "4e", 0.1649, -0.01, 0.1368], ["O", "4e", 0.332, 0.6662, 0.9479], ["O", "4e", 0.4474, 0.083, 0.7894]], "relaxed_in": "r²SCAN", "starting_structure": "a measured one from the Crystallography Open Database"}, "ground_state": {"method": "r²SCAN", "program": "our DFT code", "energy_above_hull_meV_per_atom": 0, "magnetic_order": "none"}, "notes_on_the_results": {"notes": ["VASP then ran HSE06 on three of the defect's structures and on the perfect cell, with the atoms held. Those are the states that were stable in r²SCAN or might become so, with any other spin that lay lowest in PBEsol but that neither of the two could hold, and the hybrid hasn't tested any other charge. The valence-band top is the perfect cell's highest level, moved by r²SCAN's step from its k-point to the true top, and the gap of 5.0 eV is HSE06's by our DFT code. These values leave out spin–orbit coupling, which narrows the ground state's gap by 0.05 eV.", "As the Fermi level rises through the gap, the defect's charge goes from 0 to −2. (0/−2) lies 1.46 eV above the valence-band top and 3.57 eV below the conduction-band bottom. It takes more than one electron at once (negative U), and there the charge −1 lies 0.24 eV higher. No positive state was found to be stable in the gap.", "Counting from the valence-band top, the study from r²SCAN's energies, in the same gap, has (0/−1) at 1.27 eV; (−1/−2) at 1.39 eV. That study's energy at a charge of −1 isn't plain r²SCAN's, whose self-interaction tends to spread a carrier. The trapped hole's energy is taken from its orbital, as calculated in the same structure without that carrier.", "At a charge of −2, it has 6 O at 2.26 to 2.38 Å, where Ta had 6 O at 1.92 to 2.04 Å, and lies 0.3 Å off the site. At a charge of 0, it has 7 O at 2.29 to 2.62 Å, where Ta had 6 O at 1.92 to 2.04 Å, and lies 0.6 Å off the site, and 4 O atoms have moved 0.9 to 1.1 Å off their sites, and two O have formed a bond of 1.48 Å.", "At a charge of 0, HSE06 leaves a force of 0.9 eV/Å, net of any in the perfect cell, on an atom, so that state might gain up to some tenths of an eV by relaxing. With self-interaction taken out, the study in r²SCAN traps a hole 1.39 eV from the valence-band top, at a charge of −1. Methods can differ by half an eV or more on such a carrier, even on one structure.", "Where La has a partly filled d or f shell, its levels are less sure, since its structures and spins come from semilocal functionals, and a hybrid too can misplace such a shell. At a charge of +1, r²SCAN's own state would be stable. It is left out, since this method can't put a further hole's energy on the same footing as the trapped first one's, so the defect may well turn positive."]}, "run_times": {"this_property": ["Our DFT code, r²SCAN single point (24 atoms, 32 k-points): 9 s on 4 vCPUs (AMD EPYC 9R45).", "Our DFT code, HSE06 single point with band energies (24 atoms, 18 k-points, bands at 5 k-points): 2.4 min on 16 vCPUs (AMD EPYC).", "Our DFT code, r²SCAN single point with band energies (24 atoms, 54 k-points, bands at 4 k-points): 18 s on 4 vCPUs (Intel Xeon Platinum 8488C).", "Our DFT code, r²SCAN DFPT Γ-point phonons, permittivity and Born charges with their ground state (24 atoms, 32 k-points, further k-points of its own for the field's response): 7.3 min on 4 vCPUs (Intel Xeon Platinum 8488C).", "Our DFT code, r²SCAN DFPT Γ-point phonons with their ground state (24 atoms, 120 k-points): 90 s on 16 vCPUs (AMD EPYC).", "pydefect, finite-size charge corrections, 37 runs: 1 to 3 s each on 4 vCPUs (AMD EPYC), summing to 82 s.", "Its runs, timed or not, include those on the perfect crystal, and the semilocal search for the defect's structures."]}}